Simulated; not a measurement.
{"formula": "Cu2Al2TeSe3", "space_group": "C2", "property": "dielectric response", "method": {"name": "r²SCAN perturbation theory, at 0 K", "program": "dft"}, "notes": ["In our tests on crystals that have gaps under 1.5 eV and no Pb or Bi, the electronic permittivity was up to 40% off.", "Our six compounds of Cu had electronic permittivities 15 to 38% too high.", "The indices and the reflectance, at normal incidence, hold well below the gap and above the vibrations, and the polarisability is by Clausius and Mossotti's relation. A single permittivity is a mean over directions, and the single index and the reflectance follow from the mean electronic permittivity. The principal indices are listed lowest first, and the birefringence is their spread.", "Tensors have x along a and y in the plane of a and b, and a Born tensor is that of the atom at its site's listed position, with a row for each direction of the field. An element's sites are numbered in the structure's order.", "The listed frequencies are harmonic, at Γ and transverse, with each degenerate set given once. Stability away from Γ wasn't calculated.", "The static permittivity is for a cell that keeps its shape, so it leaves out any part from a piezoelectric strain.", "The values leave out spin–orbit coupling.", "The remaining notes are on the crystal's structure and ground state.", "r²SCAN puts Cu's and Ag's filled d levels too high, so such a compound's gap is typically 0.6 to 1.1 eV too narrow, and can close."], "caution": "Some of these results are doubtful; see the notes after them.", "structure": {"cell": {"a": 12.59, "b": 5.707, "c": 5.71, "beta": 116.33}, "sites": [["Cu", "4c", 0.1308, 0, 0.8678], ["Al", "4c", 0.1294, 0.5241, 0.3908], ["Te", "2a", 0, 0.2559, 0], ["Se", "2b", 0, 0.7636, 0.5], ["Se", "4c", 0.25, 0.2647, 0.746]], "relaxed_in": "r²SCAN", "starting_structure": "a calculated one from the Open Quantum Materials Database"}, "values": {"static_permittivity": 9.32, "electronic_permittivity": 7.42, "ionic_permittivity": 1.9, "refractive_index": 2.72, "principal_refractive_indices": [2.721, 2.724, 2.728], "birefringence": 0.007, "reflectance_below_the_gap": 0.214, "electronic_polarisability_Å3_per_formula_unit": 29.9, "static_permittivity_tensor": [[9.38, 0, 0.2], [0, 9.28, 0], [0.2, 0, 9.31]], "electronic_permittivity_tensor": [[7.41, 0, 0.01], [0, 7.44, 0], [0.01, 0, 7.41]], "born_charges_e": [{"site": "Cu", "mean": 0.83, "tensor": [[0.77, 0, -0.01], [0.11, 0.86, -0.11], [0.03, 0.01, 0.88]]}, {"site": "Al", "mean": 2.53, "tensor": [[2.6, -0.03, 0.07], [0.06, 2.5, -0.08], [0.05, 0.09, 2.5]]}, {"site": "Te", "mean": -1.33, "tensor": [[-0.96, 0, -0.29], [0, -1.18, 0], [-0.35, 0, -1.85]]}, {"site": "Se1", "mean": -1.82, "tensor": [[-2.44, 0, 0.32], [0, -1.63, 0], [0.36, 0, -1.38]]}, {"site": "Se2", "mean": -1.79, "tensor": [[-1.67, 0.51, -0.07], [0.57, -1.95, 0.24], [-0.09, 0.29, -1.76]]}], "infrared_active_frequencies_cm-1": [63, 63, 87, 92, 101, 109, 151, 155, 165, 172, 177, 178, 180, 186, 197, 314, 322, 331, 342, 347, 359], "permittivity_that_each_adds": [0.0, 0.0, 0.01, 0.0, 0.02, 0.03, 0.07, 0.03, 0.0, 0.02, 0.06, 0.05, 0.02, 0.12, 0.01, 0.43, 0.11, 0.27, 0.28, 0.3, 0.06], "other_optical_frequencies_cm-1": [], "highest_polar_longitudinal_frequency_cm-1": 374}, "ground_state": {"method": "r²SCAN", "program": "dft", "energy_above_hull_meV_per_atom": 16, "magnetic_order": "none"}, "notes_on_the_results": {"notes": ["The k-mesh may be coarse for the vibrations. It wasn't refined further, since a small error in their forces would change the static permittivity by under 4%.", "The least direct gap is only 1.38 eV in r²SCAN, whose gaps are usually too narrow, so the electronic permittivity and the figures that follow from it may be too large. In our tests r²SCAN's ε∞ was 7% above measurement in GaAs, but 29% in Cu₂O, whose band edge has d states.", "Of the 1.90 that the ions add to the mean permittivity, 0.43 comes from the vibration at 314 cm⁻¹ (kinetic energy 79% Al, 11% Te and 10% Se), 0.30 from that at 347 cm⁻¹ (85% Al and 14% Se) and 0.28 from that at 342 cm⁻¹ (89% Al). The lowest vibration that adds 0.1 or more is at 186 cm⁻¹ (62% Se and 34% Cu), and adds 0.12. The polar vibrations' mean frequency, weighted by what each adds and taken over inverse squares, is 264 cm⁻¹. That leaves out those under 151 cm⁻¹, which together add only 0.06.", "The lowest optical vibration's kinetic energy is 53% Cu, 28% Se and 16% Te, and the highest one's 89% Al and 11% Se."], "on_the_method": {"known_error": "In our tests against measurements, in r²SCAN, electronic permittivities over 5, in transition metals' compounds, were typically 16% too high (12 crystals), and static ones under 20 in those compounds were 13% off (10, mostly measured at room temperature)."}}, "run_times": {"this_property": ["r²SCAN DFPT Γ-point phonons, permittivity and Born charges with their ground state (8 atoms, 128 k-points, further k-points of its own for the field's response): 79 s on 16 vCPUs (AMD EPYC)."]}}